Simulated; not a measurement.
{"formula": "Sc5HfCo6", "space_group": "Cmmm", "property": "magnetocrystalline anisotropy and orbital moments", "method": {"name": "r²SCAN with spin–orbit coupling, in the projected form, by second variation, summed by tetrahedra, without the spins' canting", "program": "dft", "known_error": "On 20 ferromagnetic metals in our tests, given their measured structures and orders, it had the measured easy direction for 16 and the anisotropy constant within a factor of two for 10, but another order can reverse its sign. r²SCAN has no unique form for spins that can tilt. On 60 random magnets with small cells, in the DFT code but with smearing, older PAW data and coarser k-meshes, the spin–orbit part in its multicollinear form, which we trust less, differed from the projected form's by a median of 21%, and had the other sign for 6."}, "notes": ["With so heavy an element, second variation can be a third off a self-consistent result.", "The anisotropy is for 0 K, and includes the dipolar energy. We haven't tested the orbital moments against measurements.", "An element's sites are numbered as they come in the structure.", "The remaining notes are on the crystal's structure and ground state.", "r²SCAN puts the magnetic metals Cr, Fe and Co too low in energy beside many of their compounds, so one that has been made can seem unstable, most of all where that element is among its competing phases.", "r²SCAN can give a metal moments that are too large, or that the real one lacks, and can choose the wrong order."], "values": {"anisotropy_constant_MJ_per_m3": 0.14, "anisotropy_energy_meV_per_magnetic_atom": 0.027, "easy_axis": "c", "hard_axis": "a", "direction_is_clear_of_the_k_point_error": true, "spin_magnetisation_T": 0.12, "orbital_moments_μB": {"spins along c": {"Sc1": -0.01, "Sc2": -0.005, "Sc3": -0.016, "Hf": -0.023, "Co1": 0.042, "Co2": 0.04}, "spins along b": {"Sc1": -0.017, "Sc2": -0.007, "Sc3": -0.013, "Hf": -0.016, "Co1": 0.046, "Co2": 0.038}}}, "structure": {"cell": {"a": 4.44, "b": 13.321, "c": 6.285}, "sites": [["Sc", "2a", 0, 0, 0], ["Sc", "4i", 0, 0.3332, 0], ["Sc", "4j", 0, 0.332, 0.5], ["Hf", "2d", 0, 0, 0.5], ["Co", "4l", 0, 0.5, 0.2558], ["Co", "8n", 0, 0.1645, 0.2518]], "relaxed_in": "r²SCAN", "starting_structure": "a calculated one from the Alexandria database"}, "ground_state": {"method": "r²SCAN", "program": "dft", "energy_above_hull_meV_per_atom": 1, "magnetic_order": "ferromagnetic"}, "notes_on_the_results": {"notes": ["Spin–orbit coupling is added to the collinear state by second variation. In r²SCAN the spin moments within atomic spheres are Sc1 −0.35, Sc2 −0.37, Sc3 −0.35, Hf −0.33, Co1 1.14, Co2 1.15 μB. The magnetic atoms are taken to be those of Co1 and Co2.", "The easiest direction is c. Spins along b cost 0.0271 meV per magnetic atom more, and along a, the hardest, 0.0590. The barrier between the first two is K = 0.140 MJ/m³, to within about 0.039 from the k-points and how they are summed.", "In meV per magnetic atom, the energy along b less that along c is made of +0.0210 from spin–orbit coupling in second variation with smearing, +0.0062 from removing the smearing and −0.0001 from the dipolar fields between the atoms (without a sample's shape). Half the change in each element's spin–orbit energy is Sc −0.0050, Hf +0.0139, Co +0.0147. That splits what two elements cause together equally between them, and would add up to the first part if second order were exact.", "Orbital moments are means over a site's atoms, projected on orthogonalised (Löwdin) atomic orbitals, in second variation, and positive where parallel to the atom's spin.", "The anisotropy field 2|K|/M would be 2.97 T and the hardness 3.53, but no field, magnetic hardness or energy product is given as a value where μ₀M is under 0.2 T.", "The dipolar part is summed over the spin density of the run without spin–orbit coupling. It leaves out each atom's field on itself, taking an atom to be all the points that lie nearest to it.", "In its projected form, r²SCAN sees the spin density only along the direction that is being tested, so a tilt of the spins away from that direction has no exchange field. Symmetry lets the spins cant when they lie along some of these directions. The projected form leaves out the energy of that canting, which can exceed the whole anisotropy, and reverse its sign.", "The finest k-mesh has 2,400 points. The directions' energies are summed on it by tetrahedra, which have no smearing but converge more slowly with the k-mesh. The density, the spin and orbital moments and the elements' shares have a Gaussian smearing of 0.1 eV. The PAW data and the cutoff, of 561 eV, are the defaults of the DFT code."]}, "run_times": {"this_property": ["r²SCAN single point (12 atoms, 300 k-points, spin-polarised): 53 s on 8 vCPUs (Intel Xeon).", "NumPy and SciPy, dipolar sum over the spin density: 9 s on 8 vCPUs (Intel Xeon).", "r²SCAN single point with force-theorem magnetic anisotropy, continued from the converged state (12 atoms, 300 k-points, 2,400-point k-mesh for the non-self-consistent bands, spin-polarised): 10 min on 8 vCPUs (Intel Xeon).", "Together these used 91 vCPU-minutes."]}}